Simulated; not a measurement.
{"formula": "Rb3NiO2", "space_group": "P4_2/mnm", "property": "refractive index and optical absorption", "method": {"name": "r²SCAN+rVV10 by independent particles, moved to HSE06's gap, without excitons, local fields, phonons or spin–orbit coupling", "program": "dft", "known_error": "We have no test on magnets, and in our tests on 54 other crystals with direct gaps over 1.2 eV, it missed the refractive index measured below the gap by 3% on average."}, "notes": ["The onsets share the error of HSE06's gap. In our tests on 44 magnetic insulators of 3d metals, HSE06 missed the measured gap, mostly an edge of absorption, by 0.7 eV on average, and was usually too wide.", "The remaining notes are on the crystal's structure and ground state.", "Without a U, the gap in r²SCAN+rVV10 of a compound with moments on an open d shell can be several times too narrow.", "r²SCAN+rVV10 can choose the wrong magnetic order, or give one to a crystal that really has none."], "caution": "Some of these results are doubtful; see the notes after them.", "structure": {"cell": {"a": 6.265, "c": 7.146}, "sites": [["Rb", "2a", 0, 0, 0], ["Rb", "4d", 0, 0.5, 0.25], ["Ni", "2b", 0, 0, 0.5], ["O", "4f", 0.3023, 0.3023, 0]], "relaxed_in": "r²SCAN+rVV10", "starting_structure": "a calculated one from the Materials Project"}, "values": {"refractive_index_at_long_wavelengths": 1.79, "electronic_permittivity": 3.21, "refractive_index_at_589_nm": 1.85, "refractive_index_at_589_nm_by_polarisation": {"across c": 1.87, "along c": 1.8}, "birefringence_at_long_wavelengths": 0.054, "birefringence_at_589_nm": 0.069, "abbe_number": null, "onset_of_direct_absorption_at_1_per_μm_eV": 3.42, "onset_above_band_gap_eV": 0.96, "onset_of_direct_absorption_at_10_per_μm_eV": 4.3, "direct_absorption_at_589_nm_per_μm": 0, "efficiency_of_an_ideal_solar_cell_0.5_μm_thick_by_direct_absorption_percent": 1.8}, "ground_state": {"method": "r²SCAN+rVV10", "program": "dft", "energy_above_hull_meV_per_atom": 0, "magnetic_order": "ferromagnetic", "kind_of_order_is_decided_in_this_method": false}, "notes_on_the_results": {"notes": ["Every transition is moved up by 1.97 eV, which makes the least direct gap 2.80 eV, as in HSE06. The band gap in HSE06 is 2.46 eV, and without a phonon or the flip of a spin nothing is absorbed between the two.", "The transition across r²SCAN+rVV10's least direct gap, at A, is forbidden or nearly so: its Kane energy 2|p|²/m is under 0.01 eV. The first transition at that point whose mean Kane energy is 1 eV or more lies 2.76 eV higher.", "Direct absorption that is under 1 per μm, but can still matter in a thick piece, begins at the least direct gap of 2.80 eV.", "Some polarisation reaches 1 per μm at 3.39 eV, and at 3.52 eV all of them do, a spread of 0.13 eV. By axis, it is first reached at 3.39 eV across c and 3.52 eV along c.", "Up to 10 eV, the mean ε₂, smoothed, has peaks of 2.0 at 4.5 eV, 4.3 at 5.7 eV, 3.6 at 6.4 eV and 2.6 at 8.4 eV.", "The mean index rises by 0.0479 from 656 to 486 nm, for an Abbe number of 17.7, which doesn't count, since with the flip of a spin the crystal could absorb some of that light across its band gap.", "Sunlight (AM1.5G) offers 6.8 mA/cm² above the band gap of 2.46 eV, of which a film 500 nm thick on a mirror, with no reflection at its front, absorbs 1.0 by direct transitions. With only the radiative loss of a perfect absorber with that gap, a film's efficiency would be 1.8%. That is as uncertain as the absorption near the edge.", "The shift exceeds the gap that it corrects, so the strength of the absorption near the edge is uncertain. Where that absorption is strong, the index is uncertain too, even at long wavelengths. In a magnet one shift for all transitions is crude, and those within an ion's own shell, which colour many such crystals, are missing.", "The remaining notes are on the crystal's structure and ground state.", "The magnetic order is undecided, since the lowest states are too close to rank with confidence.", "The gap depends on the order: in r²SCAN+rVV10 and on the same k-points, another state, with opposed spins and no net moment, has a gap that is 0.15 eV wider."]}, "run_times": {"this_property": ["HSE06 single point (12 atoms, 32 k-points, spin-polarised): 23 s on 16 vCPUs (AMD EPYC).", "HSE06 single point with band energies (12 atoms, 32 k-points, bands at 1 k-point, spin-polarised): 33 s on 16 vCPUs (AMD EPYC).", "r²SCAN+rVV10 single point with independent-particle optics, 2 runs (12 atoms, 150 k-points, spin-polarised): 27 s (1 k-point for the optics, 28 empty bands) and 2.2 min (63 empty bands) on 16 vCPUs (AMD EPYC).", "Together these used 57 vCPU-minutes."]}}